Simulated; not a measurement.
{"formula": "NbWSe4", "space_group": "P-6m2", "property": "magnetic moments under pressure", "method": {"name": "r²SCAN+rVV10, from cells of slightly less and more volume with the shape and atoms relaxed, at 0 K", "program": "dft", "known_error": "In our tests of r²SCAN on three strongly magnetic metals, the net moment's fall with pressure was within 12% of the measured one in two of them, but three times too small in YFe₂, and in 29 crystals whose d ln m/d ln V was 1 or more, another meta-GGA found no magnetic order in half, and typically differed by a factor of two in the rest."}, "notes": ["Its molecules, chains or layers are only weakly bound to one another, so the modulus, and any slope per GPa, is rough.", "The values leave out spin–orbit coupling.", "The remaining notes are on the crystal's structure and ground state.", "r²SCAN+rVV10 can give a metal moments that are too large, or that the real one lacks, and can choose the wrong order."], "caution": "The crystal's structure or ground state is in some doubt; see the notes after the results.", "structure": {"cell": {"a": 3.38, "c": 13.05}, "sites": [["Nb", "1a", 0, 0, 0], ["W", "1d", "1/3", "2/3", 0.5], ["Se", "2g", 0, 0, 0.3746], ["Se", "2h", "1/3", "2/3", 0.1301]], "relaxed_in": "r²SCAN+rVV10", "starting_structure": "a calculated one from the Materials Project"}, "values": {"log_moment_slope_with_log_volume": 0.85, "hydrostatic_bulk_modulus_GPa": 38.8}, "ground_state": {"method": "r²SCAN+rVV10", "program": "dft", "energy_above_hull_meV_per_atom": 18, "magnetic_order": "antiferromagnetic"}, "notes_on_the_results": {"notes": ["With 2% less and more volume (steps of 0.02 in ln V), and the shape and atoms relaxed, in the same magnetic order, the pressure changes by +0.87 and −0.68 GPa, which is a bulk modulus of 38.8 GPa. Each 1% of volume changes a by 0.14% and c by 0.71%.", "The integral of the spin density's size, which is 0.12 μB per atom, changes by −1.83% when squeezed and by +1.58% when stretched, so d ln m/d ln V is 0.85.", "The remaining notes are on the crystal's structure and ground state.", "In its magnetic order, a distortion shifts atoms by up to 0.01 Å, which is averaged out in the structure that is given.", "The ground state's bands, in r²SCAN+rVV10, touch or overlap only slightly, and that functional can close a real gap."]}, "run_times": {"this_property": ["r²SCAN+rVV10 relaxation in a fixed cell, 8 runs (24 atoms, 180 k-points, spin-polarised): from 1.7 min (3 steps) to 2.9 min (4 steps) on 16 vCPUs (AMD EPYC), summing to 18 min."]}}